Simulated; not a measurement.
{"formula": "Na4BaPd3F12", "space_group": "Im-3", "property": "refractive index and optical absorption", "method": {"name": "r²SCAN by independent particles, moved to HSE06's gap, without excitons, local fields, phonons or spin–orbit coupling", "program": "dft", "known_error": "In our tests on 54 crystals with direct gaps over 1.2 eV, it missed the refractive index measured below the gap by 3% on average, while Abbe numbers were about a quarter too high, and absorption near the edge was often only half the measured."}, "notes": ["If this gap lies between the filled and the empty d levels of Pd, excitations within that shell can absorb light far below it.", "The onsets share the error of HSE06's gap. We have no test on such crystals, and in our tests on nine compounds of Pd, Pt or Ir without moments, none an oxide, fluoride or chloride, HSE06 missed the measured gap by 0.3 eV on average, either way.", "The remaining notes are on the crystal's structure and ground state.", "In our tests on compounds of Rh, Ir, Pd, Pt or Au with oxygen or a halogen, the gap in r²SCAN was typically 30 to 50% narrower than HSE06's, which may itself be too wide."], "structure": {"cell": {"a": 8.165}, "sites": [["Na", "8c", 0.25, 0.25, 0.25], ["Ba", "2a", 0, 0, 0], ["Pd", "6b", 0, 0.5, 0.5], ["F", "24g", 0, 0.1582, 0.3137]], "relaxed_in": "r²SCAN", "starting_structure": "a calculated one from the Alexandria database"}, "values": {"refractive_index_at_long_wavelengths": 1.59, "electronic_permittivity": 2.53, "refractive_index_at_589_nm": 1.61, "abbe_number": 42, "onset_of_direct_absorption_at_1_per_μm_eV": 3.83, "onset_above_band_gap_eV": 0.02, "onset_of_direct_absorption_at_10_per_μm_eV": 3.94, "direct_absorption_at_589_nm_per_μm": 0, "efficiency_of_an_ideal_solar_cell_0.5_μm_thick_by_direct_absorption_percent": 0.2}, "ground_state": {"method": "r²SCAN", "program": "dft", "energy_above_hull_meV_per_atom": 12, "magnetic_order": "none"}, "notes_on_the_results": {"notes": ["Every transition is moved up by 1.89 eV, which makes the least direct gap 3.82 eV, as in HSE06. That is also its band gap, to within 0.02 eV.", "The transition across r²SCAN's least direct gap, at Γ, is forbidden or nearly so: its Kane energy 2|p|²/m is under 0.01 eV. No transition at that point up to 3.0 eV higher has a mean Kane energy of 1 eV.", "Up to 11 eV, the mean ε₂, smoothed by 0.1 eV, has peaks of 0.45 at 4.0 eV, 2.2 at 7.1 eV and 5.7 at 8.1 eV."]}, "run_times": {"this_property": ["HSE06 single point (20 atoms, 32 k-points): 22 s on 16 vCPUs (Intel Xeon).", "r²SCAN single point with independent-particle optics (20 atoms, 4×4×4 k-mesh, 172 bands, k·p interpolation between the k-points): 41 s on 4 vCPUs (Intel Xeon).", "r²SCAN single point with independent-particle optics (20 atoms, 4×4×4 k-mesh, 1 k-point for the optics, 49 empty bands): 20 s on 4 vCPUs (Intel Xeon).", "Together these used 9.9 vCPU-minutes."]}}